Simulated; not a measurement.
{"series": "Permittivity and gap: rutile TiO₂ with n times 4 V for Ti and 1 Ti vacancy, in the lowest arrangement found, stress-free", "what_changes": "the share", "about": "These values are gathered from the members' own records, and the series may have further members that aren't given here. A pair of members is compared in the methods that have both. The methods disagree on it if two put it in opposite orders, each by more than any stated margin, and it's otherwise too close to tell if one is within that margin. Signs are counted likewise. A percentage is null where the mean size is within the margin. Agreement between methods doesn't show that they're right.", "quantities": [{"quantity": "1000 over the mean static permittivity", "methods_and_checks": [{"for": ["n = 0"], "about": "DFT in VASP at 0 K, in small ordered cells, from structures that the learned potential PET-MAD proposed. Each functional has its own relaxations. A ferroelectric cell's permittivity is that of one frozen domain. So a dopant or strain that makes it more polar can lower it here, and yet raise it at room temperature, by bringing the Curie point nearer. No such permittivity has a check against measurements. Of the checks against measurements that bear on such cells, r²SCAN+rVV10 passed 1 and missed 2, as the members' records say. Undoped rutile TiO₂ is much too soft here. Its permittivity in r²SCAN+rVV10 is about 270 along a and 440 along c, against a measured 90 and 167 at room temperature, and 115 and 251 at 4 K (Samara and Peercy). So it probably turns polar too readily with strain or dopants. In PBEsol even the stress-free crystal distorts, by its vibration at (½, ½, ¼), which the real one doesn't."}, {"for": ["n = 1 in 16 formula units, Ti₁₁V₄O₃₂", "n = 1 in 12 formula units, Ti₇V₄O₂₄"], "about": "DFT in VASP at 0 K, in small ordered cells, from structures that the learned potential PET-MAD proposed. Each functional has its own relaxations. A ferroelectric cell's permittivity is that of one frozen domain. So a dopant or strain that makes it more polar can lower it here, and yet raise it at room temperature, by bringing the Curie point nearer. No such permittivity has a check against measurements. Of the checks against measurements that bear on such cells, r²SCAN+rVV10 passed 1 and missed 3, as the members' records say. It missed the check of changes with doping and alloying. A doped cell is one arrangement in one shape of cell, either of which can decide the sign of a change. Undoped rutile TiO₂ is much too soft here. Its permittivity in r²SCAN+rVV10 is about 270 along a and 440 along c, against a measured 90 and 167 at room temperature, and 115 and 251 at 4 K (Samara and Peercy). So it probably turns polar too readily with strain or dopants. In PBEsol even the stress-free crystal distorts, by its vibration at (½, ½, ¼), which the real one doesn't."}], "members": [{"member": "n = 0", "note": "Its own record lists a doubt.", "r²SCAN+rVV10": 3.1, "PBEsol": 2.1, "LDA": 4.1}, {"member": "n = 1 in 16 formula units, Ti₁₁V₄O₃₂", "note": "By formal charges, its ions' shifts give a polarisation in µC/cm² of 4.9 in r²SCAN+rVV10, 6.4 in PBEsol and 2.3 in the LDA. Its own record lists a doubt.", "r²SCAN+rVV10": 5.7, "PBEsol": 3.8, "LDA": 3.4}, {"member": "n = 1 in 12 formula units, Ti₇V₄O₂₄", "note": "As the cell repeats, its added V atoms form endless sheets of sites under 4.7 Å apart. By formal charges, its ions' shifts give a polarisation in µC/cm² of 19.7 in r²SCAN+rVV10, 23.2 in PBEsol and 21.3 in the LDA. The rutile cell ends in another form in r²SCAN+rVV10 than in PBEsol and the LDA, so their values are for different structures, in which some distances differ by about 1.4 Å or more, even at one volume. Its own record lists a doubt.", "r²SCAN+rVV10": 8.8, "PBEsol": 9.3, "LDA": 9.7}], "agreement": {"margin": 0.3, "all methods": {"on_each_member's_sign": {"agree": 3, "disagree": 0}, "on_each_pair's_order": {"agree": 2, "disagree": 1}}, "PBEsol against r²SCAN+rVV10": {"on_each_member's_sign": {"agree": 3, "disagree": 0}, "on_each_pair's_order": {"agree": 3, "disagree": 0}, "mean_difference": -0.8, "mean_absolute_difference_as_percent_of_the_mean_size": 19.3, "mean_absolute_difference_in_changes_between_members_as_percent_of_their_mean_size": 42.1}, "LDA against r²SCAN+rVV10": {"on_each_member's_sign": {"agree": 3, "disagree": 0}, "on_each_pair's_order": {"agree": 2, "disagree": 1}, "mean_difference": -0.133, "mean_absolute_difference_as_percent_of_the_mean_size": 23.9, "mean_absolute_difference_in_changes_between_members_as_percent_of_their_mean_size": 57.9}}}, {"quantity": "the permittivity between fields of ±1 MV/cm along the most polarisable axis", "methods_and_checks": [{"for": ["n = 0"], "about": "DFT in VASP at 0 K, in small ordered cells, from structures that the learned potential PET-MAD proposed. Each functional has its own relaxations. Of the checks against measurements that bear on such cells, r²SCAN+rVV10 passed none and missed 1, as the members' records say."}, {"for": ["n = 1 in 16 formula units, Ti₁₁V₄O₃₂", "n = 1 in 12 formula units, Ti₇V₄O₂₄"], "about": "DFT in VASP at 0 K, in small ordered cells, from structures that the learned potential PET-MAD proposed. Each functional has its own relaxations. Of the checks against measurements that bear on such cells, r²SCAN+rVV10 passed none and missed 1, as the members' records say. A doped cell is one arrangement in one shape of cell, either of which can decide the sign of a change."}], "members": [{"member": "n = 0", "note": "Its own record lists a doubt.", "r²SCAN+rVV10": 304.0, "PBEsol": 415.0, "LDA": 272.0}, {"member": "n = 1 in 16 formula units, Ti₁₁V₄O₃₂", "note": "The field switches it in every functional. Its own record lists a doubt.", "r²SCAN+rVV10": 203.0, "PBEsol": 242.0, "LDA": 194.0}, {"member": "n = 1 in 12 formula units, Ti₇V₄O₂₄", "note": "As the cell repeats, its added V atoms form endless sheets of sites under 4.7 Å apart. The rutile cell ends in another form in r²SCAN+rVV10 than in PBEsol and the LDA, so their values are for different structures, in which some distances differ by about 1.4 Å or more, even at one volume. Its own record lists a doubt.", "r²SCAN+rVV10": 127.0, "PBEsol": 141.0, "LDA": 122.0}], "agreement": {"margin": 8.2, "all methods": {"on_each_member's_sign": {"agree": 3, "disagree": 0}, "on_each_pair's_order": {"agree": 3, "disagree": 0}}, "PBEsol against r²SCAN+rVV10": {"on_each_member's_sign": {"agree": 3, "disagree": 0}, "on_each_pair's_order": {"agree": 3, "disagree": 0}, "mean_difference": 54.7, "mean_absolute_difference_as_percent_of_the_mean_size": 25.9, "mean_absolute_difference_in_changes_between_members_as_percent_of_their_mean_size": 54.8}, "LDA against r²SCAN+rVV10": {"on_each_member's_sign": {"agree": 3, "disagree": 0}, "on_each_pair's_order": {"agree": 3, "disagree": 0}, "mean_difference": -15.3, "mean_absolute_difference_as_percent_of_the_mean_size": 7.3, "mean_absolute_difference_in_changes_between_members_as_percent_of_their_mean_size": 15.3}}}, {"quantity": "the gap, in eV", "methods_and_checks": [{"for": ["n = 0"], "about": "DFT in VASP at 0 K, in small ordered cells, from structures that the learned potential PET-MAD proposed. Each functional has its own relaxations, but for the hybrids and any G₀W₀, which are on the r²SCAN+rVV10 structures. Of the checks against measurements that bear on such cells, HSE06 passed 1 and missed none, as the members' records say."}, {"for": ["n = 1 in 16 formula units, Ti₁₁V₄O₃₂", "n = 1 in 12 formula units, Ti₇V₄O₂₄"], "about": "DFT in VASP at 0 K, in small ordered cells, from structures that the learned potential PET-MAD proposed. Each functional has its own relaxations, but for the hybrids and any G₀W₀, which are on the r²SCAN+rVV10 structures. Of the checks against measurements that bear on such cells, HSE06 passed 1 and missed none, as the members' records say. A doped cell is one arrangement in one shape of cell, either of which can decide the sign of a change."}], "members": [{"member": "n = 0", "note": "Its own record lists a doubt.", "r²SCAN+rVV10": 2.21, "PBEsol": 1.87, "LDA": 1.84, "HSE06": 3.4, "dielectric-dependent hybrid": 3.0, "G₀W₀": 3.56}, {"member": "n = 1 in 16 formula units, Ti₁₁V₄O₃₂", "note": "Its own record lists a doubt.", "r²SCAN+rVV10": 1.7, "PBEsol": 1.44, "LDA": 1.33, "HSE06": 2.81, "dielectric-dependent hybrid": 2.51}, {"member": "n = 1 in 12 formula units, Ti₇V₄O₂₄", "note": "As the cell repeats, its added V atoms form endless sheets of sites under 4.7 Å apart. The rutile cell ends in another form in r²SCAN+rVV10 than in PBEsol and the LDA, so their values are for different structures, in which some distances differ by about 1.4 Å or more, even at one volume. Its own record lists a doubt.", "r²SCAN+rVV10": 1.6, "PBEsol": 1.58, "LDA": 1.44, "HSE06": 2.81, "dielectric-dependent hybrid": 2.51}], "agreement": {"margin": 0.02, "all methods": {"on_each_member's_sign": {"agree": 3, "disagree": 0}, "on_each_pair's_order": {"agree": 2, "disagree": 1}}, "PBEsol against r²SCAN+rVV10": {"on_each_member's_sign": {"agree": 3, "disagree": 0}, "on_each_pair's_order": {"agree": 2, "disagree": 1}, "mean_difference": -0.207, "mean_absolute_difference_as_percent_of_the_mean_size": 11.3, "mean_absolute_difference_in_changes_between_members_as_percent_of_their_mean_size": 52.5}, "LDA against r²SCAN+rVV10": {"on_each_member's_sign": {"agree": 3, "disagree": 0}, "on_each_pair's_order": {"agree": 2, "disagree": 1}, "mean_difference": -0.3, "mean_absolute_difference_as_percent_of_the_mean_size": 16.3, "mean_absolute_difference_in_changes_between_members_as_percent_of_their_mean_size": 34.4}, "HSE06 against r²SCAN+rVV10": {"on_each_member's_sign": {"agree": 3, "disagree": 0}, "on_each_pair's_order": {"agree": 2, "disagree": 0, "too_close_to_tell": 1}, "mean_difference": 1.17, "mean_absolute_difference_as_percent_of_the_mean_size": 63.7, "mean_absolute_difference_in_changes_between_members_as_percent_of_their_mean_size": 16.4}, "dielectric-dependent hybrid against r²SCAN+rVV10": {"on_each_member's_sign": {"agree": 3, "disagree": 0}, "on_each_pair's_order": {"agree": 2, "disagree": 0, "too_close_to_tell": 1}, "mean_difference": 0.837, "mean_absolute_difference_as_percent_of_the_mean_size": 45.6, "mean_absolute_difference_in_changes_between_members_as_percent_of_their_mean_size": 19.7}}}]}